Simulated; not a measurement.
{"formula": "Sr2VO3(PO4)", "space_group": "Cm", "property": "band gap under pressure", "method": {"name": "r²SCAN, from cells of slightly less and more volume with the shape and atoms relaxed, at 0 K", "program": "dft", "known_error": "In our tests of r²SCAN on nine mostly stiff crystals without moments, the gap's dE/d ln V was on average 1.0 eV from the measured one and its dE/dP 7 meV per GPa, though a soft crystal's error per GPa can be many times that."}, "notes": ["The remaining notes are on the crystal's structure and ground state.", "In our tests on thirteen oxides of pentavalent V, the gap in r²SCAN was from 13% narrower than the measured one to 30% wider, and more often wider."], "structure": {"cell": {"a": 7.415, "b": 9.676, "c": 4.862, "beta": 100.67}, "sites": [["Sr", "4b", 0, 0.1964, 0], ["V", "2a", 0.2993, 0, 0.5773], ["P", "2a", 0.7253, 0, 0.412], ["O", "2a", 0.1497, 0, 0.2742], ["O", "2a", 0.5287, 0, 0.5021], ["O", "2a", 0.8671, 0, 0.6824], ["O", "4b", 0.2346, 0.3686, 0.2395], ["O", "4b", 0.267, 0.1428, 0.7602]], "relaxed_in": "r²SCAN", "starting_structure": "a calculated one from the Open Quantum Materials Database"}, "values": {"gap_slope_with_pressure_meV_per_GPa": 23.8, "gap_slope_with_log_volume_eV": -1.64, "least_direct_gap_slope_with_log_volume_eV": -1.57, "hydrostatic_bulk_modulus_GPa": 68.8}, "ground_state": {"method": "r²SCAN", "program": "dft", "energy_above_hull_meV_per_atom": 37, "band_gap_eV": 3.69, "magnetic_order": "none"}, "notes_on_the_results": {"notes": ["With 2% less and more volume (steps of 0.02 in ln V), and the shape and atoms relaxed, the pressure changes by +1.40 and −1.35 GPa, which is a bulk modulus of 68.8 GPa. Each 1% of volume changes a by 0.16%, b by 0.48% and c by 0.40%, and the angles too.", "The r²SCAN gap changes by +33 meV when squeezed and by −33 meV when stretched, so dE/d ln V is −1.64 eV and dE/dP is 23.8 meV per GPa.", "The least direct gap changes by +31 meV when squeezed and by −32 meV when stretched, so its dE/d ln V is −1.57 eV and its dE/dP is 22.9 meV per GPa."]}, "run_times": {"this_property": ["r²SCAN relaxation in a fixed cell, 9 runs (11 atoms, 252 k-points): from 14 s (4 steps) to 25 s (6 steps) on 16 vCPUs (AMD EPYC), summing to 3.0 min.", "r²SCAN single point with band energies, 3 runs (11 atoms, bands at 68 k-points): from 8 s to 17 s (both of those: 48 k-points) on 4 vCPUs (AMD EPYC), summing to 35 s.", "Together these used 50 vCPU-minutes."]}}